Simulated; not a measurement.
{"material": "amorphous SiO₂/largely crystalline HfO₂ with an oxide layer of Li, at 3.6×10¹⁴ cations/cm²", "family": "thinner and thicker dipole layers between amorphous silica and largely crystalline hafnia", "design": {"dopant": "Li", "codopant": null, "share": 50, "cations": 4}, "added_cations_1e14_per_cm2": {"Li": 3.63}, "method": "Learned potentials made this structure. NEP89 quenched the two films, and PET-MAD relaxed them, and then, with every mass set to 25 u, melted the middle of the stack at 5000 K, held it at 3200 K for 4.5 ps, cooled it to 1400 K in 9 ps and then to 100 K, and relaxed it. r²SCAN at 500 eV (PAW, Γ point, dipole correction) then relaxed it for up to 12 steps, towards 0.12 eV/Å. Atoms tagged 0 stayed where the potentials put them, and those tagged 2 moved as one body. The undoped stacks' and crystalline oxides' values were calculated beforehand in the DFT code, with the same PAW files. A threshold shift is the vacuum step of a blank, which is the same stack with a layer of HfO₂, less this stack's. The blank's layer has as many cations as this one. What HSE06 adds to the blank is taken from a blank with eight. No cell was tested for whether bonds still join the silica to the hafnia.", "check_against_measurements": "At this dose the method failed its check. With La, Al and Y, mean shifts from the blank were 0.165 V off, where predicting no shift gives 0.166, though the three came out in the measured order. From the stack with no layer, which wasn't the check's zero, they were 0.05 V off. The measured values were interpolated or scaled from other doses, and the other elements and quantities are unchecked at this one. No measured shift was compared for Li.", "limits": "There is no silicon channel, gate metal or fixed charge, and the layer was put at the interface by hand. The potentials have no explicit long-range electrostatics. PET-MAD's energies favour large dipoles more than r²SCAN's do, so it probably exaggerates differences between layers. The slab's free faces can set its gap. The melt's height is fixed by an assumed volume for each oxide, which the added thickness mostly repeats.", "note": "This is one small glass. Its step scatters from glass to glass by 0.6 to 1.2 V, depending on the layer, so only the mean of many is a prediction. A state's shares are as the DFT code divides it among the atoms, and another division would give other shares.", "zero_of_the_shifts": "The blank only adds HfO₂ to HfO₂, which should shift nothing, yet its vacuum step lies 0.21 ± 0.05 V from that of the stack with no layer, for an unknown cause. So the zero of these shifts is unsure by about that much, and those from the blank were mostly more negative than the measured ones.", "threshold_shift_of_all_cells_V": {"mean": -0.721, "standard_error": 0.085, "cells": 127, "mean_from_the_stack_with_no_layer": -0.509}, "r2SCAN": {"vacuum_step_hafnia_less_silica_eV": 0.059, "slab_gap_eV": 4.083, "highest_filled_state_shares": {"O": 0.93, "Si": 0.0, "Hf": 0.06, "Li": 0.01}, "lowest_empty_state_shares": {"O": 0.67, "Si": 0.29, "Hf": 0.01, "Li": 0.03}, "threshold_shift_V": -1.942, "largest_force_left_eV_per_angstrom": 0.1, "dopants": {"Li": {"effective_coordination_number": 2.75, "oxygen_bond_angstrom": 1.965, "share_of_its_oxygens_on_Si": 0.36, "share_of_its_oxygens_on_Hf": 0.91}}, "Si_O_Si_bridges": 44, "oxygens_on_one_Si": 8, "O_O_bonds": 0}, "structure_from_the_learned_potentials": {"cell_angstrom": [10.5, 10.5, 27.0], "elements": "O O Si O O O O Si O O O Si O O O Si O Si Si O O O O O O O Si O Si Si O O O Si O O Si O Si O Si O O O O Si O O Si O Si O O O O Si O O Si O O Si Si O O Si Si O Si Si O O O Hf O Hf O Hf Hf Hf Hf Hf O O O O O Hf O O O O O O O Hf O Hf O Hf O Hf O O Hf O Hf O Hf O O O Hf O O O O Hf O O O O O Hf O Hf Hf O O O Hf O Hf O O O O Hf O Hf O O O O Li O O Li Li Li", "tags": "011101100111100111110100110110010101000001100110000011000111101100001101111222121222221211121211222122211122121111222122121211211211111122222121111111", "positions_angstrom": [[8.967, 6.445, 8.285], [1.66, 9.749, 12.469], [2.07, 4.735, 11.907], [4.889, 6.73, 9.889], [9.405, 0.626, 8.171], [9.64, 7.626, 11.924], [9.288, 5.197, 10.489], [9.169, 3.607, 6.416], [5.308, 5.463, 5.457], [2.434, 10.329, 15.139], [7.408, 9.003, 12.702], [8.449, 8.65, 11.509], [5.25, 7.511, 12.342], [7.286, 8.563, 8.049], [1.901, 3.538, 7.698], [2.044, 10.381, 11.012], [0.692, 0.365, 10.209], [2.089, 4.374, 9.06], [9.842, 10.268, 9.523], [2.776, 9.498, 9.824], [4.008, 9.13, 7.538], [3.762, 4.532, 9.093], [6.119, 5.39, 7.89], [0.86, 5.498, 8.958], [8.62, 4.437, 15.8], [2.253, 3.713, 13.167], [3.455, 10.267, 8.533], [8.798, 5.451, 13.126], [5.761, 9.075, 12.381], [6.698, 5.622, 6.338], [3.082, 10.198, 5.376], [10.293, 3.622, 14.051], [2.336, 0.606, 7.709], [1.192, 2.898, 14.151], [7.866, 4.524, 5.991], [3.236, 0.963, 11.31], [9.377, 0.523, 6.544], [7.292, 7.122, 5.982], [1.704, 3.716, 6.095], [3.676, 7.601, 5.242], [1.979, 0.696, 6.114], [5.509, 9.876, 10.981], [7.688, 7.736, 10.391], [3.804, 6.419, 7.422], [4.608, 0.813, 9.056], [1.256, 10.266, 13.999], [10.469, 6.151, 15.065], [8.884, 2.026, 6.092], [8.414, 7.812, 8.959], [9.402, 3.874, 8.001], [4.685, 5.792, 8.613], [0.396, 0.261, 5.967], [1.881, 3.796, 10.565], [4.946, 4.865, 13.811], [2.661, 4.949, 5.532], [9.754, 5.168, 8.906], [0.123, 4.007, 5.734], [0.765, 5.636, 12.133], [9.512, 4.963, 14.533], [3.322, 5.732, 11.758], [8.865, 10.1, 10.857], [7.172, 8.71, 6.415], [9.707, 5.973, 11.885], [5.581, 2.118, 11.157], [8.358, 9.813, 6.046], [4.127, 9.036, 5.921], [3.829, 6.07, 5.839], [2.122, 2.226, 5.539], [4.875, 6.175, 11.451], [4.771, 0.808, 10.703], [5.762, 9.239, 5.749], [9.798, 8.712, 9.012], [0.357, 4.03, 18.094], [4.492, 0.385, 15.123], [0.501, 6.508, 17.741], [3.862, 9.405, 20.223], [0.36, 5.524, 21.703], [2.109, 1.568, 21.326], [5.792, 3.295, 12.877], [7.357, 4.161, 20.233], [7.379, 2.439, 15.924], [2.11, 6.821, 21.331], [9.1, 5.571, 19.752], [7.362, 7.969, 21.758], [9.098, 0.32, 19.74], [0.36, 7.967, 21.754], [3.902, 9.579, 18.174], [0.359, 4.158, 20.228], [6.143, 6.813, 16.548], [0.932, 1.361, 13.754], [3.305, 1.374, 17.086], [5.612, 8.291, 19.942], [5.813, 4.847, 11.386], [2.109, 5.57, 19.748], [2.077, 8.141, 16.661], [0.032, 7.841, 16.253], [7.357, 2.716, 21.756], [7.359, 9.407, 20.223], [9.106, 3.045, 19.939], [9.198, 5.442, 17.587], [9.109, 8.291, 19.939], [0.358, 9.406, 20.225], [7.354, 0.274, 21.697], [0.632, 1.239, 17.396], [5.611, 8.511, 17.493], [0.159, 9.39, 17.884], [9.105, 1.57, 21.325], [5.608, 3.044, 19.942], [2.119, 10.111, 17.332], [5.611, 5.573, 19.75], [8.575, 0.745, 15.657], [4.26, 7.012, 18.213], [1.861, 2.747, 17.616], [4.908, 9.02, 15.774], [3.861, 0.271, 21.696], [2.111, 3.041, 19.937], [0.36, 2.714, 21.749], [9.007, 0.391, 17.565], [5.607, 0.321, 19.738], [3.86, 7.966, 21.754], [7.357, 4.707, 18.177], [2.11, 8.291, 19.939], [8.776, 7.235, 16.898], [5.611, 6.82, 21.336], [5.917, 1.103, 16.243], [3.958, 3.974, 15.202], [5.607, 1.567, 21.326], [0.069, 9.36, 14.64], [3.554, 4.265, 18.069], [0.351, 0.273, 21.696], [5.523, 5.322, 17.613], [7.357, 9.539, 18.054], [2.512, 6.339, 17.662], [8.113, 2.102, 17.755], [4.467, 2.253, 14.085], [7.315, 2.792, 13.889], [7.356, 5.524, 21.714], [9.108, 6.821, 21.335], [3.856, 2.713, 21.756], [3.86, 4.158, 20.23], [2.107, 0.318, 19.743], [1.935, 3.2, 15.584], [3.859, 5.523, 21.705], [5.619, 3.765, 16.283], [5.132, 1.2, 18.025], [3.429, 5.752, 15.955], [5.092, 10.045, 13.433], [5.521, 3.566, 9.976], [4.755, 7.086, 15.096], [8.746, 10.124, 14.273]]}, "structure_after_r2SCAN": {"cell_angstrom": [10.5, 10.5, 27.0], "elements": "O O Si O O O O Si O O O Si O O O Si O Si Si O O O O O O O Si O Si Si O O O Si O O Si O Si O Si O O O O Si O O Si O Si O O O O Si O O Si O O Si Si O O Si Si O Si Si O O O Hf O Hf O Hf Hf Hf Hf Hf O O O O O Hf O O O O O O O Hf O Hf O Hf O Hf O O Hf O Hf O Hf O O O Hf O O O O Hf O O O O O Hf O Hf Hf O O O Hf O Hf O O O O Hf O Hf O O O O Li O O Li Li Li", "tags": "011101100111100111110100110110010101000001100110000011000111101100001101111222121222221211121211222122211122121111222122121211211211111122222121111111", "positions_angstrom": [[8.967, 6.445, 8.285], [1.658, 9.687, 12.439], [2.067, 4.707, 11.895], [4.874, 6.728, 9.886], [9.405, 0.626, 8.171], [9.635, 7.602, 11.905], [9.286, 5.179, 10.481], [9.169, 3.607, 6.416], [5.308, 5.463, 5.457], [2.442, 10.246, 15.093], [7.396, 8.973, 12.691], [8.441, 8.625, 11.503], [5.255, 7.465, 12.337], [7.286, 8.563, 8.049], [1.901, 3.538, 7.698], [2.043, 10.346, 11.001], [0.692, 0.348, 10.202], [2.085, 4.373, 9.06], [9.841, 10.26, 9.523], [2.767, 9.478, 9.801], [4.008, 9.13, 7.538], [3.758, 4.529, 9.079], [6.119, 5.39, 7.89], [0.86, 5.498, 8.958], [8.634, 4.366, 15.759], [2.253, 3.668, 13.136], [3.455, 10.267, 8.533], [8.793, 5.415, 13.106], [5.751, 9.035, 12.361], [6.698, 5.622, 6.338], [3.082, 10.198, 5.376], [10.291, 3.562, 13.993], [2.336, 0.606, 7.709], [1.194, 2.843, 14.115], [7.866, 4.524, 5.991], [3.237, 0.923, 11.297], [9.377, 0.523, 6.544], [7.292, 7.122, 5.982], [1.704, 3.716, 6.095], [3.676, 7.601, 5.242], [1.979, 0.696, 6.114], [5.512, 9.821, 10.946], [7.679, 7.72, 10.381], [3.804, 6.419, 7.422], [4.608, 0.813, 9.056], [1.259, 10.205, 13.971], [10.495, 6.083, 15.008], [8.884, 2.026, 6.092], [8.414, 7.812, 8.959], [9.402, 3.874, 8.001], [4.685, 5.792, 8.613], [0.396, 0.261, 5.967], [1.881, 3.77, 10.549], [4.943, 4.818, 13.771], [2.661, 4.949, 5.532], [9.754, 5.168, 8.906], [0.123, 4.007, 5.734], [0.768, 5.616, 12.111], [9.521, 4.903, 14.499], [3.31, 5.711, 11.731], [8.856, 10.076, 10.847], [7.172, 8.71, 6.415], [9.71, 5.95, 11.88], [5.591, 2.064, 11.152], [8.358, 9.813, 6.046], [4.127, 9.036, 5.921], [3.829, 6.07, 5.839], [2.122, 2.226, 5.539], [4.87, 6.138, 11.44], [4.775, 0.762, 10.705], [5.762, 9.239, 5.749], [9.797, 8.71, 8.996], [0.364, 3.953, 18.04], [4.488, 0.349, 15.105], [0.495, 6.435, 17.701], [3.862, 9.33, 20.18], [0.36, 5.448, 21.659], [2.109, 1.493, 21.283], [5.807, 3.248, 12.858], [7.357, 4.086, 20.19], [7.389, 2.385, 15.9], [2.11, 6.745, 21.288], [9.1, 5.496, 19.708], [7.362, 7.894, 21.714], [9.098, 0.245, 19.696], [0.36, 7.891, 21.71], [3.905, 9.515, 18.126], [0.359, 4.082, 20.185], [6.144, 6.75, 16.517], [0.949, 1.304, 13.718], [3.301, 1.292, 17.012], [5.613, 8.215, 19.899], [5.788, 4.802, 11.334], [2.109, 5.495, 19.704], [2.074, 8.068, 16.629], [0.025, 7.764, 16.223], [7.357, 2.641, 21.712], [7.359, 9.332, 20.18], [9.106, 2.969, 19.896], [9.199, 5.355, 17.56], [9.109, 8.215, 19.896], [0.358, 9.331, 20.181], [7.354, 0.199, 21.654], [0.636, 1.165, 17.37], [5.615, 8.449, 17.446], [0.151, 9.31, 17.834], [9.105, 1.495, 21.282], [5.608, 2.969, 19.898], [2.119, 10.027, 17.295], [5.611, 5.498, 19.706], [8.559, 0.677, 15.62], [4.259, 6.943, 18.17], [1.864, 2.67, 17.586], [4.929, 8.982, 15.725], [3.861, 0.196, 21.653], [2.111, 2.966, 19.893], [0.36, 2.639, 21.705], [9.012, 0.328, 17.528], [5.607, 0.246, 19.694], [3.86, 7.89, 21.71], [7.356, 4.629, 18.125], [2.11, 8.216, 19.896], [8.776, 7.136, 16.84], [5.611, 6.745, 21.292], [5.91, 1.067, 16.218], [3.957, 3.927, 15.165], [5.608, 1.492, 21.283], [0.06, 9.313, 14.599], [3.547, 4.183, 18.019], [0.352, 0.198, 21.652], [5.522, 5.256, 17.574], [7.358, 9.474, 18.008], [2.511, 6.267, 17.633], [8.139, 2.048, 17.709], [4.47, 2.204, 14.038], [7.323, 2.737, 13.855], [7.356, 5.449, 21.67], [9.108, 6.746, 21.292], [3.856, 2.638, 21.712], [3.86, 4.082, 20.186], [2.107, 0.243, 19.7], [1.936, 3.13, 15.546], [3.86, 5.448, 21.662], [5.618, 3.714, 16.234], [5.117, 1.105, 17.992], [3.443, 5.695, 15.928], [5.06, 10.016, 13.383], [5.413, 3.502, 9.979], [4.778, 7.028, 15.066], [8.742, 10.048, 14.25]]}, "run_times": ["melt and quench of 2 cells with the learned potential PET-MAD, 64 runs (150 atoms): 2,123 to 4,184 s each on 4 vCPUs (AMD EPYC, Intel Xeon).", "r²SCAN relaxation, 127 runs (150 atoms): 63 to 584 s each on 16 vCPUs (AMD EPYC, Intel Xeon).", "HSE06 single point, 4 runs (150 atoms): 293 to 664 s each on 16 vCPUs (AMD EPYC)."]}